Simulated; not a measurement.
{"formula": "MoO3", "space_group": "Pc", "property": "one free layer's structure and bands, and the energy to peel it off the crystal", "method": {"name": "r²SCAN+rVV10", "program": "dft", "known_error": "In our tests its exfoliation energies lay within the wide scatter of measurements for three crystals and 35% under the one measurement for a fourth, and of gapless layers only graphene has been compared, whose work function it put 0.3 eV too low."}, "notes": ["The layer is polar, so its work functions are for its lower face and then its upper one, by the heights in its structure.", "The layer's values leave out spin–orbit coupling.", "The shortest contact between the crystal's layers is O–O.", "The layer was relaxed with about 14 Å of vacuum between its images, keeping its symmetry, and wasn't tested for distortions or unstable vibrations. Its cell is converged to about 0.3% by its stress, with any steps made between relaxations in fixed cells.", "The space group and the ground state are the bulk crystal's, as are the sizes of the errors in the later notes, though their warnings about the method hold for the layer too.", "The remaining notes are on the crystal's structure and ground state.", "The gap in r²SCAN+rVV10 is typically 20 to 30% too narrow, by our tests."], "caution": "Some of these results are doubtful; see the notes after them.", "structure": {"free_layer": {"layer_group_in_its_standard_setting": "pb11", "cell": {"a": 5.123, "b": 5.113, "gamma": 90.0}, "columns": ["element", "x", "y", "height_Å"], "atoms": [["Mo", 0.2445, 0.4658, -1.61], ["Mo", 0.7555, 0.9658, -1.61], ["Mo", 0.2501, 0.4535, 2.787], ["Mo", 0.75, 0.9535, 2.787], ["O", 0.244, 0.4643, -3.272], ["O", 0.756, 0.9643, -3.272], ["O", 0.4559, 0.7431, -1.156], ["O", 0.5441, 0.2431, -1.156], ["O", 0.0554, 0.1463, -1.139], ["O", 0.9446, 0.6463, -1.139], ["O", 0.2496, 0.4535, 1.12], ["O", 0.7503, 0.9535, 1.12], ["O", 0.4546, 0.1575, 3.27], ["O", 0.5454, 0.6575, 3.27], ["O", 0.0452, 0.7481, 3.272], ["O", 0.9548, 0.2481, 3.272]], "relaxed_in": "r²SCAN+rVV10"}, "bulk_crystal": {"cell": {"a": 8.363, "b": 4.878, "c": 5.328, "beta": 112.34}, "sites": [["Mo", "2a", 0, 0.23, 0], ["Mo", "2a", 0.4989, 0.2696, 0.2446], ["O", "2a", -0.024, 0.5398, 0.1695], ["O", "2a", 0.107, -0.0299, 0.8019], ["O", "2a", 0.2937, 0.39, 0.1203], ["O", "2a", 0.482, 0.0244, 0.9339], ["O", "2a", 0.6026, 0.5064, 1.0299], ["O", "2a", 0.8024, 0.0815, 0.8817]], "relaxed_in": "r²SCAN+rVV10", "starting_structure": "a calculated one from the Materials Project"}}, "values": {"exfoliation_energy_meV_per_Å2": 31.9, "exfoliation_energy_meV_per_atom": 52, "exfoliation_energy_without_relaxing_the_layer_meV_per_Å2": 63.2, "exfoliation_energy_from_a_better_stacking_meV_per_Å2": 50.3, "layer_band_gap_eV": 0.0, "layer_work_function_eV": [8.81, 5.77], "layer_step_in_vacuum_level_eV": 3.04, "layer_magnetic_order": "none", "layer_thickness_between_outermost_nuclei_Å": 6.54, "layer_strain_when_freed_percent": {"least": -4.0, "greatest": 5.0}, "layer_spacing_in_the_crystal_Å": 7.74, "shortest_contact_between_layers_Å": 2.81}, "ground_state": {"method": "r²SCAN+rVV10", "program": "dft", "energy_above_hull_meV_per_atom": 79, "magnetic_order": "none"}, "notes_on_the_results": {"notes": ["The layer changes its shape when it's freed, with atoms moving by up to 1.0 Å.", "By an estimate from runs of rigid layers, the crystal would gain 18.3 meV/Å² by sliding its layers to another stacking.", "The layer's bands touch or nearly do, so in this method any gap is under 0.05 eV.", "The remaining notes are on the crystal's structure and ground state.", "The crystal's relaxation moved far from the starting structure.", "The crystal lies 79 meV per atom above another structure of this formula, in space group P2_1/c."]}, "run_times": {"this_property": ["r²SCAN+rVV10 single point, 7 runs (16 atoms): from 11 s to 17 s (both of those: 100 k-points) on 4 vCPUs (AMD EPYC), summing to 1.7 min.", "r²SCAN+rVV10 single point, 4 runs (16 atoms): from 5 s (100 k-points) to 14 s (121 k-points, cell with vacuum) on 16 vCPUs (AMD EPYC), summing to 42 s.", "r²SCAN+rVV10 relaxation in a fixed cell, 7 runs (16 atoms, 25 k-points, cell with vacuum): from 8 s to 12 s (both of those: 7 steps) on 16 vCPUs, summing to 75 s.", "r²SCAN+rVV10 single point with band energies, 3 runs (16 atoms, 121 k-points, cell with vacuum): from 17 s (bands at 60 k-points) to 36 s (bands at 136 k-points) on 16 vCPUs (AMD EPYC), summing to 70 s.", "Together these used 57 vCPU-minutes."]}}